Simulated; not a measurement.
{"formula": "NbB", "space_group": "Pnma", "property": "orbital make-up of the electronic states", "method": {"name": "r²SCAN, with Löwdin's projections of the states", "program": "our DFT code", "known_error": "In our tests on 61 crystals, our DFT code and VASP agreed within 0.05 eV on a centre and 1 point on a share nine times in ten, but another choice of orbitals often changes a share by 10 to 60% of itself, and typically moves a centre by 0.1 eV, or by 0.3 for an early metal's d and 0.7 for a metal's p."}, "notes": ["Our DFT code projects the states on free atoms' orbitals, made orthogonal by Löwdin's method, and our own script averages over energy, so counts and shares are approximate.", "A shell's centre is the mean energy of the middle 80% of its filled states, over all its element's atoms, and its marks are the means around their 10% and 90% points. Its count includes its share of the bonds, so a formally empty shell has one too.", "Energies are from the Fermi level, and states are counted down to −17 eV. A shell may have gaps between its marks, so its centre is a mean and needn't be a level. Weight in a distant band can pull a mark far out, and the centre too.", "Densities of states are of both spins, and are converged to about 5%, except beside narrow peaks and in dips. Those at the Fermi level are averaged over about 0.1 eV, so beside a steep edge they take in its tail.", "The rest of the states lies in shells that aren't named, such as most elements' outer s, or in no orbital, as between the atoms. Most metals' empty p shells aren't projected on, so their neighbours' counts and shares take in part of that weight."], "structure": {"cell": {"a": 6.145, "b": 3.175, "c": 4.69}, "sites": [["Nb", "4c", 0.1747, 0.25, 0.1234], ["B", "4c", 0.0317, 0.25, 0.6004]], "relaxed_in": "r²SCAN", "starting_structure": "a calculated one from the Alexandria database"}, "values": {"filled_shells": {"Nb 4d": {"electrons_per_atom": 4.1, "centre_eV": -3.03, "lower_mark_eV": -7.0, "upper_mark_eV": -0.9}, "B 2p": {"electrons_per_atom": 2.5, "centre_eV": -4.25, "lower_mark_eV": -8.2, "upper_mark_eV": -2.1}}, "states_at_the_fermi_level_per_eV_per_atom": 0.2, "mean_states_per_eV_per_atom_in_ranges_from_the_fermi_level": {"−1.5 to 0 eV": 0.31, "−0.3 to 0 eV": 0.18, "0 to 0.3 eV": 0.23, "0 to 1.5 eV": 0.34}, "shares_at_the_fermi_level_percent": {"Nb 4d": 86, "B 2p": 11, "the rest": 3}, "states_at_the_fermi_level_per_eV_per_atom_of_its_element": {"Nb 4d": 0.35, "B 2p": 0.046}}, "ground_state": {"method": "r²SCAN", "program": "our DFT code", "energy_above_hull_meV_per_atom": 5, "magnetic_order": "none"}, "notes_on_the_results": {"notes": ["Within 1.5 eV of the Fermi level the density of states, per eV and atom and averaged over about 0.1 eV, is highest (0.60) at the lower end of that range. Within 1.5 eV of the Fermi level it is lowest (0.18) at −0.15 eV.", "The remaining notes are on the crystal's structure and ground state.", "The crystal lies 5 meV per atom above another structure of this formula, a measured one (COD 1511254) in space group Cmcm."]}, "run_times": {"this_property": ["Our DFT code, r²SCAN single point with density of states (8 atoms, 528 k-points, 3,234-point k-mesh for the density of states): 11 s on 16 vCPUs (AMD EPYC)."]}}